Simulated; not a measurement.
{"formula": "Mg2SnO4", "space_group": "Imma", "property": "point defect", "of": {"defect": "Mg vacancy", "site": ["Mg", "4c", 0.25, 0.25, 0.25]}, "method": {"name": "HSE06 supercell at one k-point, with the atoms held where r²SCAN left them after a search in PBEsol, and corrected for its size", "program": "VASP 6.6.1, with our DFT code for the band gap and the permittivities, and pydefect 0.10.1 for the correction", "known_error": "This sort of defect wasn't checked systematically, but donors' levels deeper than 0.1 eV were 0.3 eV from measured ones on average, and anion vacancies' 0.5 eV; it binds localised holes less deeply than our study in r²SCAN, by up to 2 eV in the widest gaps."}, "notes": ["At a charge of 0 or above, the vacancy's holes can bond the anions around it in many ways. So further starting structures brought those anions together, or moved one towards the empty site. The most promising new structures, if any, were also relaxed in r²SCAN, and count where it finds them clearly lower. A still lower one isn't ruled out.", "Only the nearest neighbours are listed, so longer bonds may be left out.", "The remaining notes are on the crystal's structure and ground state.", "The gap in r²SCAN is typically 20 to 30% too narrow, by our tests."], "caution": "Some of these results are doubtful; see the notes after them.", "structure": {"cell": {"a": 6.046, "b": 6.216, "c": 8.596}, "sites": [["Mg", "4c", 0.25, 0.25, 0.25], ["Mg", "4e", 0, 0.25, 0.6371], ["Sn", "4a", 0, 0, 0], ["O", "8h", 0, 0.0181, 0.2357], ["O", "8i", 0.2334, 0.25, 0.0037]], "relaxed_in": "r²SCAN", "starting_structure": "a calculated one from the Materials Project"}, "values": {"host_band_gap_eV": 4.48, "stable_charges": null, "transition_levels": [{"charges": "+2/0", "above_valence_band_eV": null, "below_conduction_band_eV": null}, {"charges": "0/-1", "above_valence_band_eV": null, "below_conduction_band_eV": null}, {"charges": "-1/-2", "above_valence_band_eV": 2.02, "below_conduction_band_eV": 2.46}]}, "ground_state": {"method": "r²SCAN", "program": "our DFT code", "energy_above_hull_meV_per_atom": 10, "magnetic_order": "none"}, "notes_on_the_results": {"notes": ["Charges from +4 to −2 were calculated, in a supercell of 84 atoms whose images lie 10.5 Å apart. There, at one mean-value k-point, away from Γ, VASP relaxed 52 defect structures with PBEsol, and then, with r²SCAN, the best at each charge that the defect held. A relaxation stops, often at its first step in the second functional, once it is predicted to gain under 4 meV more in the first or 8 meV in the second, and that gain is counted. One that runs out of steps may have up to 50 meV left. The size correction (after Kumagai and Oba) uses a static permittivity of 7.5 to 8.8 by axis. Of two sites it is on the one that is lowest at a charge of −2, by 0.03 eV in PBEsol. Its other charges were started only there, and on another site its levels may differ.", "VASP then ran HSE06 on five of the defect's structures and on the perfect cell, with the atoms held. Those are the states that were stable in r²SCAN or might become so, and the hybrid hasn't tested any other charge. The valence-band top is the perfect cell's highest level, moved by r²SCAN's step from its k-point to the true top, and the gap of 4.5 eV is HSE06's by our DFT code. These values leave out spin–orbit coupling, which hardly changes the ground state's gap.", "A hybrid can put a charge's structures and spins in another order than r²SCAN does, and tends to favour bonds between anions. So any other one that r²SCAN had relaxed was to be repeated too, if by r²SCAN's differences of energy it would come within 0.2 eV of being stable in HSE06, within 0.5 eV at a charge that HSE06 hadn't yet run, or within 0.8 eV where it has more such bonds than r²SCAN's choice. That added two runs, at a charge of +2, but none of them changes the stable states. Two further states at a charge of +3 and +1 were left out, since r²SCAN holds their carriers only loosely. One of them is probably stable all the same.", "As the Fermi level rises through the gap, the defect's charge seems to go from +2 to 0, then −1, then −2. (+2/0) isn't settled: at a charge of +1, no state was found that holds its electron, but with a calculated band mass of 0.33 free-electron masses that would be bound too tightly for a hydrogen-like model. Whatever that state's energy, the charges +2 and 0 cross 0.46 eV above the valence-band top and 4.02 eV below the conduction-band bottom. The charge of 0 may not be stable at all, since the state at a charge of +1 may lie lower. (0/−1) isn't settled, and came out 1.71 eV above the valence-band top and 2.76 eV below the conduction-band bottom. (−1/−2) lies 2.02 eV above the valence-band top and 2.46 eV below the conduction-band bottom.", "Counting from the valence-band top, the study from r²SCAN's energies, in the same gap, has (+2/0) unsettled at 0.44 eV; (0/−1) unsettled at 0.87 eV; (−1/−2) at 2.71 eV. That study's energy at a charge of −1 isn't plain r²SCAN's, whose self-interaction tends to spread a carrier. The trapped hole's energy is taken from its orbital, as calculated in the same structure without that carrier.", "At a charge of −2, its 6 nearest O (at first 2.09 to 2.12 Å away) move about 0.2 Å outwards. At a charge of −1, with one unpaired electron and 81% of the atoms' spin on one O, its 6 nearest O (at first 2.09 to 2.12 Å away) move about 0.2 Å outwards. At a charge of 0, its 6 nearest O (at first 2.09 to 2.12 Å away) move by up to 0.2 Å outwards and 0.2 Å inwards, and two O have formed a bond of 1.51 Å. At a charge of +2, one O atom nearby moves 1.9 Å, into the empty site, and then has 2 O at 1.50 Å.", "At a charge of +2, HSE06 leaves a force of 1.6 eV/Å, net of any in the perfect cell, on an atom, so that state might gain up to some tenths of an eV by relaxing. With self-interaction taken out, the study in r²SCAN traps a hole 2.71 eV from the valence-band top, at a charge of −1. Methods can differ by half an eV or more on such a carrier, even on one structure.", "These further numbers aren't settled. In r²SCAN, a state at a charge of +1 lies up to 0.69 eV below the two that cross at (+2/0) and (0/−1). That study leaves it out, since it can't put a further, loosely held hole on the same footing as the trapped first one, and the hybrid hasn't tested that charge. That leaves the list of stable charges and the levels (+2/0) and (0/−1) unsettled.", "In the study in r²SCAN, the last hole at a charge of +2 is bound hardly more deeply, if at all, than one that traps itself in the perfect crystal, which gains 0.81 eV with its self-interaction avoided. So it may belong or pass to the host, and that charge may not be stable. HSE06 often makes so wide a gap too narrow, by a few tenths of an eV or, in the widest, by over 2 eV, so levels may lie further from one edge or both than is given, and one just inside the true gap may be missed.", "The remaining notes are on the crystal's structure and ground state.", "The crystal lies 10 meV per atom above another structure of this formula, one from Alexandria in space group P4_122."]}, "run_times": {"this_property": ["Our DFT code, r²SCAN single point (14 atoms, 4×4×4 k-mesh): 9 s on 4 vCPUs (AMD EPYC).", "Our DFT code, HSE06 single point with band energies (14 atoms, 3×3×3 k-mesh, bands at 1 k-point): 14 s on 16 vCPUs (AMD EPYC).", "Our DFT code, r²SCAN single point with band energies (14 atoms, 5×5×5 k-mesh, bands at 4 k-points): 11 s on 4 vCPUs (AMD EPYC).", "Our DFT code, r²SCAN DFPT Γ-point phonons, permittivity and Born charges with their ground state (14 atoms, 4×4×4 k-mesh, further k-points of its own for the field's response): 23 s on 16 vCPUs (AMD EPYC).", "pydefect, finite-size charge corrections, 64 runs: 1 to 4 s each on 4 vCPUs (AMD EPYC), summing to 2.8 min.", "Its runs, timed or not, include those on the perfect crystal, and the semilocal search for the defect's structures."]}}